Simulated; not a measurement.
{"formula": "La4SnSbO", "space_group": "Cmcm", "property": "relaxed structure and formation energy", "method": {"name": "r²SCAN+rVV10", "program": "dft", "known_error": "On compounds with a large volume per atom in our tests, it missed measured formation enthalpies by 0.06 eV per atom and volumes by 1.7% on average. Its competing phases and elements may have used any of our builds. Put on one zero, their energies agreed within 0.13 meV per atom in nine of ten, but about one magnetic run in fifty ended in another state."}, "notes": ["The values with spin–orbit coupling rest on a further run, with no atom moved and the spins started along c. All the others leave it out.", "The hull is built from a list of measured and predicted phases of these elements, in the same method. Most of those were relaxed by a learned potential and then loosely by DFT, which in a few left the potential's cell as it was.", "The states at the Fermi level are averaged over about 0.1 eV.", "A label such as La1 counts that element's sites, in the structure's order.", "Our list of phases has no other structure of this formula, so none was compared.", "r²SCAN+rVV10 can give a metal moments that are too large, or that the real one lacks, and can choose the wrong order."], "values": {"formation_energy_eV_per_atom": -1.646, "energy_above_hull_meV_per_atom": 41, "cohesive_energy_eV_per_atom": 5.36, "band_gap_eV": 0.0, "states_at_fermi_level_per_eV_per_atom": 0.57, "unenhanced_sommerfeld_coefficient_mJ_per_K2_per_mol_of_atoms": 1.33, "density_g_per_cm3": 6.61, "volume_Å3_per_atom": 29.17, "magnetic_order": "ferromagnetic", "kind_of_order_is_decided_in_this_method": true, "net_moment_μB_per_formula_unit": 2.06, "formation_energy_with_spin_orbit_eV_per_atom": -1.648, "band_gap_with_spin_orbit_eV": 0.0, "states_at_fermi_level_with_spin_orbit_per_eV_per_atom": 0.57, "dimensions_of_bonding": 3, "is_polar": false, "nearest_neighbours_Å": {"La–O": 2.38, "La–Sn": 3.29, "La–Sb": 3.39}, "neighbours": {"La1": "3 Sn (1 at 3.29 and 2 at 3.44 Å), 2 Sb at 3.46 Å and 6 La (4 at 4.10 and 2 at 4.12 Å)", "La2": "1 O at 2.38 Å, 3 Sb (2 at 3.39 and 1 at 3.46 Å), 2 Sn at 3.42 Å and 4 La at 3.94 Å", "La3": "2 O at 2.49 Å (180° apart), 6 La (2 at 3.33, 2 at 3.36 and 2 at 3.94 Å), 2 Sn at 3.43 Å and 2 Sb at 3.45 Å", "Sn": "9 La at 3.29 to 3.44 Å", "Sb": "9 La (2 at 3.39, 4 at 3.45 and 3 at 3.46 Å)", "O": "5 La (1 at 2.38 and 4 at 2.49 Å) [OLa₅ square pyramid]"}, "lowest_mixture_of_other_formulas": [{"formula": "La5Sn3O", "space_group": "I4/mcm", "share_of_atoms": 0.292, "formation_energy_eV_per_atom": -1.453, "structure_is_by_analogy": true}, {"formula": "La9Sb5O5", "space_group": "P4/n", "share_of_atoms": 0.247, "formation_energy_eV_per_atom": -2.494, "structure_is_from": "the Materials Project"}, {"formula": "La2Sb", "space_group": "I4/mmm", "share_of_atoms": 0.234, "formation_energy_eV_per_atom": -1.091, "structure_is_from": "the Materials Project"}, {"formula": "La3SnO", "space_group": "Pm-3m", "share_of_atoms": 0.227, "formation_energy_eV_per_atom": -1.724, "structure_is_from": "Alexandria"}], "energy_above_that_mixture_meV_per_atom": 41}, "structure": {"cell": {"a": 6.715, "b": 18.248, "c": 6.665}, "sites": [["La", "4c", 0, 0.0666, 0.25], ["La", "4c", 0, 0.423, 0.25], ["La", "8d", 0.25, 0.25, 0], ["Sn", "4c", 0, 0.8864, 0.25], ["Sb", "4c", 0, 0.6125, 0.25], ["O", "4c", 0, 0.2928, 0.25]], "relaxed_in": "r²SCAN+rVV10", "before_relaxation": {"source": "a calculated one from the Alexandria database", "space_group": "Cmcm", "cell": {"a": 6.744, "b": 18.32, "c": 6.697}, "sites": [["La", "4c", 0, 0.0674, 0.25], ["La", "4c", 0, 0.4221, 0.25], ["La", "8d", 0.25, 0.25, 0], ["Sn", "4c", 0, 0.8872, 0.25], ["Sb", "4c", 0, 0.6123, 0.25], ["O", "4c", 0, 0.2937, 0.25]]}}, "notes_on_the_results": {"notes": ["DFT reaches this structure both by itself and after a learned potential has taken the relaxation's first steps. No distortion of lower symmetry was looked for, except any that an order of spins or orbitals brings, so the crystal may be unstable against one.", "The formation energy is relative to double hcp La, grey Sn, rhombohedral Sb and O₂ molecules."]}, "run_times": {"relaxation_and_ground_state": ["The learned potential PET-MAD, first guess at the structure, which DFT may not use (14 atoms): 9 s on 4 vCPUs (Intel Xeon).", "r²SCAN+rVV10 single point, 2 runs (14 atoms, 24 k-points, spin-polarised): 23 to 32 s each on 4 vCPUs.", "r²SCAN+rVV10 single point, 17 runs: from 10 s (14 atoms, 120 k-points, light settings) to 2.3 min (56 atoms, 80 k-points, spin-polarised, light settings) on 16 vCPUs (AMD EPYC), summing to 12 min.", "r²SCAN+rVV10 relaxation, 3 runs (spin-polarised): from 21 s (14 atoms, 36 k-points, 4 steps) to 52 s (14 atoms, 120 k-points, 7 steps) on 16 vCPUs (AMD EPYC), summing to 1.9 min.", "r²SCAN+rVV10 single point with band energies (14 atoms, 240 k-points, bands at 116 k-points, spin-polarised): 61 s on 16 vCPUs (Intel Xeon).", "r²SCAN+rVV10 single point with density of states (14 atoms, 75 k-points, 600-point k-mesh for the density of states, spin-polarised): 29 s on 16 vCPUs (AMD EPYC).", "r²SCAN+rVV10+SOC single point with density of states (14 atoms, 75 k-points, 600-point k-mesh for the density of states): 2.1 min on 16 vCPUs (AMD EPYC).", "Together these used 4.7 vCPU-hours."]}}